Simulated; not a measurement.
{"formula": "In2Se5", "space_group": "C2/m", "property": "surface energy and band edges", "of": {"face": "(4 0 -1)", "termination": "Se, with Se at 1.20 Å and In at 1.30 Å beneath it as cut"}, "method": {"name": "r²SCAN+rVV10 on a slab, with HSE06 for the band edges that are marked so", "program": "dft", "known_error": "In our tests on ten faces, ionisation energies were on average 0.4 eV off in HSE06 and 0.8 in r²SCAN, and up to 1.1 and 1.7 too low (MgO), and seven faces' affinities 0.3 and 0.4 eV off on average, and up to 0.9 and 1.2; the surface energy is untested."}, "notes": ["Layers, chains or molecules can stay where the learned potential left them, with forces under the limit, so the outer atoms' moves are unsure.", "The cut parts a slightly buckled plane of atoms, and a face that ends in the whole plane can have very different values.", "The cut breaks 3.2 In–Se (2.68 Å) bonds per nm², for the two new faces together.", "The slab is bare and stoichiometric. A learned potential (PET-OMat) chose its cut and starting positions, from which r²SCAN+rVV10 relaxed it, with its middle held. A reconstruction may have been missed."], "caution": "Some of these results are doubtful; see the notes after them.", "structure": {"cell": {"a": 12.684, "b": 3.935, "c": 9.192, "beta": 123.75}, "sites": [["In", "4i", 0.3883, 0, 0.6129], ["Se", "2a", 0, 0, 0], ["Se", "4i", 0.1761, 0, 0.6113], ["Se", "4i", 0.4022, 0, 0.0926]], "relaxed_in": "r²SCAN+rVV10", "starting_structure": "a calculated one from the Open Quantum Materials Database", "slab": {"atoms": 42, "thickness_A": 18.4, "surface_cell": {"a": 3.93, "b": 15.89, "gamma": 82.9}}}, "values": {"surface_energy_J_per_m2": null, "ionisation_energy_eV": 5.79, "electron_affinity_eV": 4.74, "ionisation_energy_hse06_eV": 6.11, "electron_affinity_hse06_eV": 4.58, "gap_at_face_eV": 1.06, "tensile_surface_stress_averaged_over_directions_N_per_m": 0.1, "outer_atoms_move_out_from_slab_middle_A": {"Se": 0.0}}, "ground_state": {"method": "r²SCAN+rVV10", "program": "dft", "energy_above_hull_meV_per_atom": 55, "magnetic_order": "none"}, "notes_on_the_results": {"notes": ["Relaxed in a learned potential, the crystal would itself distort in this face's cell. That may have lowered the surface energy by up to 0.05 J/m², so it isn't given as a value. The slab's free planes may have distorted too, so its other values are less sure.", "The remaining notes are on the crystal's structure and ground state.", "Another structure of this formula, one built by analogy with a form of In₂Te₅, in space group Cc, lies 36 meV per atom below the crystal.", "At its size, the gap in r²SCAN+rVV10 is typically 20 to 40% too narrow, by our tests, and can be under half the real one."]}, "run_times": {"this_property": ["The learned potential PET-OMat, first guess at the structure, which DFT may not use (7 atoms): 12 s on 4 vCPUs (AMD EPYC).", "The learned potential PET-OMat, screening and relaxations of candidate slabs, 4 runs (at most 128 atoms): from 64 s (1 face) to 4.6 min (14 faces) on 16 vCPUs (AMD EPYC), summing to 9.3 min.", "r²SCAN+rVV10 relaxation in a fixed cell, 6 runs (cell with vacuum): from 22 s (28 atoms, 6 k-points, 8 steps) to 57 s (42 atoms, 10 k-points, 5 steps) on 16 vCPUs (AMD EPYC), summing to 3.7 min.", "r²SCAN+rVV10 single point, 10 runs: from 12 s (28 atoms, 4 k-points, cell with vacuum) to 2.2 min (42 atoms, 49 k-points, cell with vacuum) on 16 vCPUs (AMD EPYC), summing to 6.8 min.", "r²SCAN+rVV10 single point, 5 runs: from 12 s (7 atoms, 81 k-points) to 29 s (28 atoms, 4 k-points, cell with vacuum) on 4 vCPUs (AMD EPYC), summing to 83 s.", "r²SCAN+rVV10 single point with band energies, 3 runs (42 atoms, cell with vacuum): from 70 s (12 k-points, bands at 17 k-points) to 2.1 min (16 k-points, bands at 20 k-points) on 16 vCPUs (AMD EPYC), summing to 4.7 min.", "r²SCAN+rVV10 single point with band energies, 2 runs (7 atoms, bands at 1 k-point): 7 s (54 k-points) and 10 s (108 k-points) on 4 vCPUs (AMD EPYC).", "HSE06 single point with band energies (7 atoms, 108 k-points, bands at 5 k-points): 32 s on 16 vCPUs (AMD EPYC).", "HSE06 single point, 2 runs (28 atoms, 4 k-points, cell with vacuum): 48 to 81 s each on 16 vCPUs (AMD EPYC).", "Together these used 7.4 vCPU-hours.", "These runs were for 4 cuts of its faces together."]}}